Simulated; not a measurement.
{"what": "The passage of one Ru atom through monolayer h-BN with a four-atom hole (one N and its three neighbours) whose 6 rim atoms are replaced by O.", "series": ["Metals through monolayer h-BN with a four-atom hole (one N and its three neighbours) whose 6 rim atoms are replaced by O (the metal changes)", "Ru through openings in monolayer h-BN (the opening changes)"], "method": "Plane-wave PAW DFT in our DFT code, with a smooth cutoff about 540 eV, Gaussian smearing of 0.01 eV, a dipole correction and a search for lower electronic states at each minimum and top. Structures, and every value that names no other method, are from r²SCAN+rVV10 on Γ alone, at its own lattice constant. The values of HSE06+rVV10, rev-vdW-DF2, RPBE are single points at those structures, and not their own minima or saddles. HSE06's rVV10 has our DFT code's own fitted damping. RPBE has no dispersion. The periodic cell is neutral, with one guest, and the sheet free-standing, with no substrate, metal film or field. Energies are static, with no zero-point or thermal terms, and with collinear spin and no spin–orbit coupling.", "search": "The learned potential PET-MAD-S 1.6 proposed the structures: it dropped the atom on up to ten spots of each face (or of one, where they're alike) and put it at 16 random places in the sheet, all within 3.1 Å of the defect's middle. The minima and tops given here were then relaxed in r²SCAN+rVV10, with every atom free and the cell fixed, the tops by a climbing elastic band. The atom was also dropped into the widest channel, and straight over the potential's best landing, in r²SCAN+rVV10 itself. The path is the lowest over all those hops, which may be joined through copies by symmetry. Hops that looked far lower than the highest weren't climbed. No path was tried on which the atom stays behind in place of one of the sheet's, so a lower route may exist.", "lab_check": "The barriers are unchecked, as we found no measured one for a metal's passage through a known opening. Against related measurements, mostly on supported sheets or bulk crystals, r²SCAN+rVV10 missed two of our marks. Taking a top under the free atom's energy plus 0.3 eV as passable, it gave 4 of 5 reported outcomes (3 of them inferred with DFT's help), but not the only one that was blocked, Au at bilayer silica. For K on graphene it gave a binding 46% (0.46 eV) stronger, and a height just over 7% lower, than those on graphite, against marks of 25% and 7%. It met our marks on 6 bond lengths in graphene's holes (1.2% off on average; 4 are EXAFS fits of N-doped carbon powders) and on adatoms' sites and magnetism (5 of 6 right, but not Co's site).", "known_errors": "The search can miss a lower path or minimum. A second one, with other random starts and twice the effort, moved 5 of 58 random cases' barriers by over 0.1 eV: one down by 0.4 eV (53%), and four up by 8 to 14%. Another learned potential led DFT to a barrier over 0.1 eV lower in 2 of 27 (by 4 to 5%), and to such a deeper minimum in 1 of 28 (by 7% of its binding). Cells about twice as large moved 10 barriers by 0.05 eV on average (1.5% of their mean, but 45% of the smallest), and their binding energies by up to 7%, though the cases that depend most on the k-mesh weren't among them. In 4 cases VASP, on the same structures, differed by up to 0.02 eV in the barrier (at most 8%) and up to 0.13 eV in the binding energy (29% of that one).", "definitions": "A minimum counts if the guest has pulled none of the sheet's atoms from its place and lies within 3.9 Å of the defect's axis, or else only where no other was found. A landing is the lowest such one that an atom dropped from that side relaxed into, which can lie within the sheet, or at which the proposed paths stopped at over 0.5 Å from the middle on that side, if the way from there has the same top. A barrier is the path's top over that landing, so it leaves out the energy to get away again afterwards. The binding energy is the free atom's and the empty sheet's, less that of the deepest minimum that counts, which needn't lie on the path. A height is over the sheet's middle plane, as that lies about the atom. The solid metal is hcp Ru.", "doubts": ["Some of these results are doubtful; see the notes after them."], "empty_sheet": {"cell": "B33O6N29", "unstrained_lattice_constant_A": 2.499, "faces_are_alike": true, "widest_straight_channel_radius_to_the_nuclei_A": 2.56, "buckling_A": 0.01, "cell_moment_muB": {"r²SCAN+rVV10": 0.0, "HSE06+rVV10": 0.0, "rev-vdW-DF2": 0.0, "RPBE": 0.0}, "highest_filled_and_lowest_empty_level_from_the_upper_vacuum_eV": {"r²SCAN+rVV10": [-6.24, -0.85], "HSE06+rVV10": [-6.8, -1.04]}, "about": "This is the lowest form that was found from starts near the plain cut. One whose atoms have hopped to other sites could be lower.", "largest_move_as_the_opening_relaxed_A": 0.1}, "free_atom_moment_muB": {"r²SCAN+rVV10": 4.0, "HSE06+rVV10": 4.0, "rev-vdW-DF2": 4.0, "RPBE": 4.0}, "outcome": "In r²SCAN+rVV10 the cell's moment is 2 μB at the upper landing and 4 at the top, so the barrier assumes that the spin changes freely on the way.", "energies": {"barrier_from_above_eV": {"r²SCAN+rVV10": 0.76, "HSE06+rVV10": 0.79, "rev-vdW-DF2": 0.93, "RPBE": 1.11}, "binding_energy_eV": {"r²SCAN+rVV10": 0.74, "HSE06+rVV10": 0.61, "rev-vdW-DF2": 0.95, "RPBE": 0.24}, "top_over_the_free_atom_eV": {"r²SCAN+rVV10": 0.02, "HSE06+rVV10": 0.18, "rev-vdW-DF2": -0.02, "RPBE": 0.87}, "deepest_minimum_over_the_solid_metal_eV": {"r²SCAN+rVV10": 5.94}, "top_over_the_solid_metal_eV": {"r²SCAN+rVV10": 6.69}, "deepest_minimum_over_an_adatom_on_the_perfect_sheet_eV": {"r²SCAN+rVV10": 0.15, "HSE06+rVV10": 0.19, "rev-vdW-DF2": 0.2, "RPBE": 0.1}, "top_over_an_adatom_on_the_perfect_sheet_eV": {"r²SCAN+rVV10": 0.91, "HSE06+rVV10": 0.98, "rev-vdW-DF2": 1.14, "RPBE": 1.22}}, "agreement": {"barrier_from_above": "The 4 functionals span 0.35 eV (46% of r²SCAN+rVV10's value), and agree on the sign.", "binding_energy": "The 4 functionals span 0.71 eV (96% of r²SCAN+rVV10's value), and agree on the sign.", "top_over_the_free_atom": "The 4 functionals span 0.89 eV, and differ in sign."}, "rates": {"about": "log₁₀ of the passages a second of an atom at the upper landing, by Arrhenius's law with an assumed, and not calculated, attempt frequency of 10¹³ per second. It leaves out getting away on the far side, and the atom's leaving by easier ways.", "at_100_C": {"r²SCAN+rVV10": 2.7, "HSE06+rVV10": 2.3, "rev-vdW-DF2": 0.4, "RPBE": -2.0, "spread_in_decades": 4.7}, "at_400_C": {"r²SCAN+rVV10": 7.3, "HSE06+rVV10": 7.1, "rev-vdW-DF2": 6.0, "RPBE": 4.7, "spread_in_decades": 2.6}}, "landing_from_above": {"height_A": 1.85, "nearest_neighbours_A": {"N": [2.19], "B": [2.22, 2.22]}, "guest_hirshfeld_moment_muB": 1.92, "guest_bader_charge_e": 0.23, "largest_move_of_a_sheet_atom_A": 0.1, "cell_moment_muB": {"r²SCAN+rVV10": 2.0, "HSE06+rVV10": 2.0, "rev-vdW-DF2": 2.0, "RPBE": 2.0}, "highest_filled_and_lowest_empty_level_from_the_upper_vacuum_eV": {"r²SCAN+rVV10": [-3.99, -2.7], "HSE06+rVV10": [-4.62, -2.42]}}, "top_of_the_path": {"height_A": 0.66, "nearest_neighbours_A": {"O": [2.64, 2.64, 2.65, 2.66, 2.67, 2.67], "B": [3.01, 3.01, 3.03]}, "guest_hirshfeld_moment_muB": 3.46, "guest_bader_charge_e": 0.18, "largest_move_of_a_sheet_atom_A": 0.11, "cell_moment_muB": {"r²SCAN+rVV10": 4.0, "HSE06+rVV10": 4.0, "rev-vdW-DF2": 2.0, "RPBE": 2.0}, "highest_filled_and_lowest_empty_level_from_the_upper_vacuum_eV": {"r²SCAN+rVV10": [-2.39, -1.59], "HSE06+rVV10": [-2.46, -1.63]}, "energy_of_bending_the_sheet_alone_eV": 0.04}, "path": {"about": "From above to below, in r²SCAN+rVV10. Energies count from the landing from above, and the images' include the smearing's entropy.", "steps": [{"minimum_eV": 0.0, "height_A": 1.85, "nearest_neighbours_A": {"N": [2.19], "B": [2.22, 2.22]}}, {"hop": "climbed", "top_eV": 0.76, "images_height_A": [1.85, 1.68, 1.83, 1.58, 0.66, -0.66, -1.78, -1.67, -1.85], "images_eV": [0.0, 0.29, 0.15, 0.2, 0.76, 0.76, 0.14, 0.29, 0.0], "images_cell_moment_muB": [2.0, 2.0, 4.0, 4.0, 2.0, 4.0, 4.0, 2.0, 2.0], "its_dips_relaxed": [{"minimum_eV": 0.13, "height_A": 1.75, "nearest_neighbours_A": {"O": [2.58, 2.58]}}, {"minimum_eV": 0.13, "height_A": -1.76, "nearest_neighbours_A": {"O": [2.58, 2.58]}}]}, {"minimum_eV": 0.0, "height_A": -1.85, "nearest_neighbours_A": {"N": [2.19], "B": [2.22, 2.22]}}], "crosses_this_far_from_the_axis_A": 0.0}, "structures": {"about": "Cartesian positions in Å, from r²SCAN+rVV10, of the guest and of 24 of the sheet's atoms about its way.", "cell": [[14.996, 0.0, 0.0], [-7.498, 12.987, 0.0], [0.0, 0.0, 14.0]], "empty": ["B -2.44 2.88 0.00", "O -1.20 2.26 0.00", "N -2.49 4.33 0.00", "B 1.28 -3.55 0.00", "O 1.35 -2.17 0.00", "O 2.56 -0.09 0.00", "B 0.00 2.93 0.00", "O 1.20 2.26 0.00", "N 0.00 4.36 0.00", "B 2.53 -1.46 0.00", "N 3.78 -2.18 0.00", "B 3.71 0.67 0.00", "B 2.44 2.88 0.00", "N 3.68 2.13 0.00", "N 2.49 4.33 0.00", "N -4.99 -0.01 0.00", "N -3.78 -2.18 0.00", "B -3.71 0.67 0.00", "O -2.56 -0.09 0.00", "N -3.68 2.13 0.00", "B -1.28 -3.55 0.00", "N 0.00 -4.25 0.00", "B -2.53 -1.46 0.00", "O -1.35 -2.17 0.00"], "landing_from_above": ["Ru -2.78 1.61 1.83", "B -2.43 2.89 0.06", "O -1.18 2.25 -0.08", "N -2.49 4.35 0.02", "B 1.28 -3.55 0.00", "O 1.35 -2.17 0.02", "O 2.55 -0.09 0.02", "B 0.01 2.93 -0.03", "O 1.21 2.26 -0.03", "N 0.00 4.36 0.01", "B 2.53 -1.46 0.01", "N 3.77 -2.18 0.01", "B 3.71 0.67 0.00", "B 2.44 2.88 -0.01", "N 3.69 2.13 0.00", "N 2.49 4.33 0.00", "N -5.01 -0.02 0.02", "N -3.78 -2.18 0.01", "B -3.72 0.66 0.06", "O -2.54 -0.10 -0.08", "N -3.69 2.13 -0.10", "B -1.28 -3.56 -0.01", "N 0.00 -4.26 0.00", "B -2.53 -1.48 -0.03", "O -1.35 -2.18 -0.03"], "top_of_the_path": ["Ru -0.01 0.01 0.61", "B -2.44 2.88 -0.04", "O -1.20 2.27 -0.09", "N -2.49 4.33 0.00", "B 1.28 -3.56 -0.05", "O 1.36 -2.17 -0.10", "O 2.56 -0.09 -0.10", "B 0.00 2.95 -0.04", "O 1.20 2.27 -0.09", "N 0.00 4.37 0.02", "B 2.55 -1.47 -0.05", "N 3.78 -2.18 0.01", "B 3.72 0.67 -0.05", "B 2.44 2.89 -0.04", "N 3.69 2.13 -0.05", "N 2.49 4.33 0.00", "N -4.99 -0.01 0.00", "N -3.78 -2.19 0.02", "B -3.72 0.67 -0.04", "O -2.56 -0.10 -0.08", "N -3.68 2.13 -0.04", "B -1.28 -3.56 -0.04", "N 0.00 -4.26 -0.04", "B -2.55 -1.48 -0.03", "O -1.36 -2.17 -0.08"]}, "notes_on_the_results": {"doubts": ["The top is a crossing of two electronic states, and not a smooth saddle. Other functionals would put that crossing elsewhere, so their single points there are probably too low."]}, "run_times": ["relaxation with r²SCAN+rVV10 in our DFT code (2 atoms): 4 s on 8 vCPUs (AMD EPYC).", "starting structures, relaxed by the learned potential PET-MAD-S 1.6 (68 atoms): 58 s on 4 vCPUs (AMD EPYC).", "r²SCAN+rVV10 relaxations in our DFT code, with searches for lower electronic states, 12 runs (68 to 69 atoms): 30 to 535 s each on 16 vCPUs (AMD EPYC, Intel Xeon).", "a search for resting places and paths, by the learned potential PET-MAD-S 1.6 (69 atoms): 92 s on 8 vCPUs (Intel Xeon).", "r²SCAN+rVV10 climbing elastic band in our DFT code, with a search for lower electronic states at its top (69 atoms): 4,120 s on 16 vCPUs (AMD EPYC).", "single points in our DFT code, with searches for lower electronic states, by r²SCAN+rVV10, rev-vdW-DF2, RPBE, 4 runs (1 to 69 atoms): 51 to 680 s each on 16 vCPUs (AMD EPYC).", "HSE06+rVV10 single point in our DFT code, started from r²SCAN+rVV10's, with searches for lower electronic states, 3 runs (1 to 69 atoms): 14 to 59 s each on one H200.", "single points in our DFT code, with searches for lower electronic states, by r²SCAN+rVV10 (68 atoms): 24 s on 16 vCPUs (AMD EPYC).", "HSE06+rVV10 single point in our DFT code, started from r²SCAN+rVV10's, with searches for lower electronic states (68 atoms): 20 s on one H100.", "r²SCAN+rVV10 relaxation of the solid metal in our DFT code (2 atoms): 16 s on 8 vCPUs (AMD EPYC)."]}